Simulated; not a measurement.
{"formula": "CrCo", "space_group": "Cm", "property": "plasma frequency and Fermi velocity", "method": {"name": "r²SCAN", "program": "The DFT code and BoltzTraP2 26.3.1", "known_error": "In our tests on 28 metals, its plasma frequencies missed the measured ones by 13% in the median and were mostly too high, most of all in the magnets Fe and FeSn, at 1.7 and 2.6 times the measured."}, "notes": ["BoltzTraP2 interpolated the bands from 826 irreducible k-points. The sums over the Fermi surface are at 300 K, without spin–orbit coupling. The plasma frequency is Drude's, unscreened. All electrons are taken to have one mean free path λ, which isn't calculated. Correlations that make electrons heavier are left out.", "These are the figures of the magnetic order that is given, and can change much with that order.", "The remaining notes are on the crystal's structure and ground state.", "r²SCAN puts the magnetic metals Cr, Fe and Co too low in energy beside many of their compounds, so one that has been made can seem unstable, most of all where that element is among its competing phases.", "r²SCAN can give a metal moments that are too large, or that the real one lacks, and can choose the wrong order."], "caution": "The crystal's structure or ground state is in some doubt; see the notes after the results.", "values": {"plasma_frequency_eV": 3.22, "rms_fermi_velocity_1e5_m_per_s": 2.03, "resistivity_times_mean_free_path_1e-16_ohm_m2": 10.5, "lowest_plasma_frequency_eV": 2.71, "highest_plasma_frequency_eV": 3.56, "resistivity_times_mean_free_path_along_best_axis_1e-16_ohm_m2": 8.36, "resistivity_times_mean_free_path_along_worst_axis_1e-16_ohm_m2": 14.9, "spin_polarisation_of_current_percent": -10}, "structure": {"cell": {"a": 9.063, "b": 2.873, "c": 5.687, "beta": 108.55}, "sites": [["Cr", "2a", 0, 0, 0], ["Cr", "2a", -0.0061, 0, 0.4965], ["Cr", "2a", 0.3357, 0, 0.17], ["Co", "2a", 0.3262, 0, 0.6651], ["Co", "2a", 0.6671, 0, 0.3391], ["Co", "2a", 0.6692, 0, 0.8303]], "relaxed_in": "r²SCAN", "starting_structure": "a calculated one from the Alexandria database"}, "ground_state": {"method": "r²SCAN", "program": "dft", "energy_above_hull_meV_per_atom": 240, "magnetic_order": "ferrimagnetic"}, "notes_on_the_results": {"notes": ["The plasma frequency is 3.56 eV along b, 3.34 at 5° from c and 2.71 at 5° from the normal to the bc plane, with a root mean square of 3.22.", "The resistivity times λ is 8.36 × 10⁻¹⁶ Ω m² along b, 10.1 at 4° from c and 14.9 at 4° from the normal to the bc plane, with a harmonic mean of 10.5.", "The mean plasma frequency is 2.16 eV for the majority spin and 2.39 eV for the minority spin, which add in squares. In these sums the two spins have 0.46 and 0.68 states per eV and atom, with root-mean-square velocities of 2.15 and 1.94 × 10⁵ m/s. With one relaxation time, the current's spin polarisation is 10%, in favour of the minority spin.", "The remaining notes are on the crystal's structure and ground state.", "The crystal's relaxation moved far from the starting structure.", "Another structure of this formula, one from the Materials Project in space group Pm-3m, lies 60 meV per atom below the crystal.", "Against the structure on which the magnetic orders were first compared, the lowest one's relaxation strains the crystal by up to 2.5% and shifts atoms by up to 0.05 Å."]}, "run_times": {"this_property": ["r²SCAN single point with band energies, 4 runs (6 atoms, 1,152 k-points, spin-polarised): from 42 s (bands at 305 k-points) to 60 s (bands at 413 k-points) on 16 vCPUs (Intel Xeon), summing to 3.4 min.", "BoltzTraP2, band interpolation and Boltzmann transport, 2 runs (6 atoms, 12 bands): 10 s (305 irreducible k-points) and 12 s (826 irreducible k-points) on 4 vCPUs (AMD EPYC).", "Together these used 56 vCPU-minutes."]}}